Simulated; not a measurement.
{"property": "capture of carriers at a defect's level", "host": "β-Ga₂O₃", "formula": "Ga2O3", "space_group": "C2/m", "defect": "As on a site of O", "symbol": "As_O", "level": "(+4/+3)", "lies_on": "site 2 of O's 3 kinds (4 Ga at a mean 2.01 Å in the crystal)", "series": ["Capture at the levels of As_O in β-Ga₂O₃", "Capture at the (+4/+3) level of As_O in β-Ga₂O₃, alone and with a neighbouring defect", "Capture at the (+4/+3) level of defects on a site of O in β-Ga₂O₃", "Capture at the (+4/+3) level of As on an anion's site, in several hosts"], "method": "Every value is calculated by DFT, and not measured, in our plane-wave PAW DFT code. Each is under its method's name: the screened hybrid HSE06; DD-r²SCAN, which is r²SCAN with a share of 1/ε∞ = 0.265 of unscreened exact exchange; the middle-range hybrid HISS; or plain r²SCAN, whose gap is too narrow. The cell has 170 sites, on r²SCAN's lattice, with one mean-value k-point and smooth cutoffs centred on 510 eV (HSE06 and HISS) and 540 eV (DD-r²SCAN and r²SCAN). Each charge's start came from a search of many sites, shapes and spins in r²SCAN and HSE06. HSE06 relaxed those starts. To find two states that a downhill path joins, one charge's structure is then given the other charge and relaxed. Each method relaxed both states at those spins, and followed each along the line through the minima, with closed shells kept unpolarised. Lower electronic states were searched for at both minima's structures, and not at the other points. The points take a looser SCF tolerance than the default, which moved a test's energy by under 0.2 meV. Where the carrier leaves its orbital on the defect, the difference of the two curves is extended as a straight line. Levels have Kumagai and Oba's correction (Phys. Rev. B 89, 195205), and count from that method's own band edges. The ions beyond the cell are added, as a second vibration that a point charge displaces, to the relaxation energies, Huang–Rhys factors, light, barriers and cross-sections. Cross-sections follow Alkauskas, Yan and Van de Walle (Phys. Rev. B 90, 075202), on each method's anharmonic curves. All take HSE06's electron–phonon coupling with the bands within 26 meV of the edge, uncorrected for the cell's charge, and a point charge's Sommerfeld factor at HSE06's harmonic mean mass. That analysis is by our own code. There is no spin–orbit coupling, dispersion term, vibrational entropy or narrowing of the gap by vibrations.", "lab_check": {"result": "This kind missed most of the marks that were set before it was compared with measurements. Only its levels passed. The figures are HSE06's, mostly for Si, Ge and GaN, and no gate oxide or silicon nitride was checked.", "levels": "Passed in HSE06 and DD-r²SCAN, and missed in the other two. 55 of 57 were found, and missed by 0.13 eV on average (10% of the gap), and by up to 0.67. DD-r²SCAN's missed by 0.13, HISS's by 0.18 and r²SCAN's by 0.28. Differences within a host missed by 0.14 eV, which is 90% of their mean size, though those over 0.2 eV had the right sign in 93% of pairs. The only three in oxides (Ga₂O₃ and ZnO) were all about 0.4 eV too shallow (34 to 71% of their depth). HSE06's gaps of GaN and AlN are 8% too narrow, and the other hybrids' 5 to 16% too wide. Oxides' gaps may be further off.", "relaxation_energies": "Missed. 20 were too large by 0.17 eV on average (53% of the measured mean), as an offset and not a factor, and the other hybrids' were larger still. In GaN about 0.07 eV of that comes from how the measured ones are defined. Changes within a host were good to 28%, and those over 0.1 eV had the right sign in 96% of pairs. Ten phonon energies were 37% too low, largely as they leave out the ions beyond the cell.", "light": "Missed. All 16 energies were too low, by 0.45 eV on average (17%; DD-r²SCAN's missed by 12% and HISS's by 11%) and by up to 1.3 in ZnO, though changes over 0.2 eV within a host all had the right sign. Ten widths in GaN were within 11% on average, but their order was unreliable.", "cross_sections": "Missed badly. 30 of 44 got a value. The 16 that release under three times their relaxation energy were off by a median factor of 10, and by up to 10⁵. The other 14 were off by a median factor of about 6,000, and by up to 10¹⁰ or more, nearly all too low, as were all 7 at attractive centres.", "barriers": "Missed. The cross-sections' own had a value for only 11, which missed by 0.02 eV on average, or as much as their size. Of the 16 classical barriers on the curves, 8 were under 0.1 eV, and the rest were 0.12 to 2.3 eV. So a high barrier or a small cross-section here doesn't show that the real capture is slow."}, "known_error": "A random sample, of 69 levels of 25 defects, was repeated in HSE06 in a cell about twice as large, at one k-point. In gaps over 2 eV the levels moved by 0.3% of the gap on average, the relaxation energies by 1.5% of their mean and the barriers by 5% of theirs. In narrower gaps those were 1.3%, 7% and 27%, the last mostly in a few cases. Cross-sections typically moved under twofold, but at worst by over 10⁵ (in Ge). By the later, fuller set of those repeats, about one in nine distances between the minima, and one in seven Huang–Rhys factors, moved by 10% or more. Searching 26 crossings in all coordinates changed their barriers by about 20% of their mean, and lowered 5 by over 0.1 eV. In a small cell, VASP's HSE06 repeated 172 sums of the two relaxation energies to 0.3% of their mean in the wider gaps, and to 0.5% in the narrower. In one more it ended in another electronic state, and was 55% higher. A barrier that rests on an extended curve is rough. Searching 47 defects again, with three times the random moves, found a state that was over 0.1 eV lower at 5 of their 154 stable charges (3%), all in oxides.", "definitions": "Q is the mass-weighted distance along the straight line from the higher charge's minimum (x = 0) to the lower's (x = 1). A charge's relaxation energy is its energy at the other's structure above its own minimum. Its phonon energy is from the cell's curvature along Q about that minimum, and its Huang–Rhys factor counts the phonons in its relaxation. A barrier on the curves is the least classical energy at which the two states meet, with the carrier at its band's edge. Tunnelling or a crossing off the line can make a real activation energy far lower, and a repulsive centre's field adds to it. Marcus's is (released − λ)²/4λ, for the mean relaxation energy λ, where the two are within twofold. A capture is inverted if it releases more than the final charge's relaxation energy. Light's energies are vertical ones, between the level and that band's edge. They're given where they lie in the gap and both charges keep the carrier on the defect, and don't show that it glows. A width is at half height, for a Gaussian. It takes one vibration along the line for all those in the cell, and so is narrower than they would give wherever soft and stiff ones both take part. A cross-section is for direct capture by many phonons alone, into one final structure, and is the coefficient over √(3kT/m), with the density-of-states mass. It leaves out capture through excited or hydrogen-like states, other vibrations, Auger capture and light, so a real one can be far larger. The carrier is taken to be in its band, though many oxides trap holes by themselves. A host's atom between the sites, with an empty site beside it, has sometimes just swung aside by about 1 Å, with its bonds whole. A small v is a vacancy.", "notes_with_values_in_HSE06_unless_they_name_another_method": ["In this host HSE06 traps a hole with no defect, about 0.24 eV from its band's edge. So a defect binds one only by as much as its level is deeper than that.", "Some of these results are doubtful; see the notes after them."], "band_gap_eV": {"HSE06": 4.21, "DD-r²SCAN": 5.54, "HISS": 5.39, "r²SCAN": 3.02}, "level_above_valence_band_eV": {"HSE06": 1.82, "DD-r²SCAN": 2.5, "HISS": 2.33, "r²SCAN": 1.01}, "distance_between_the_minima_u½Å": {"HSE06": 6.91, "DD-r²SCAN": 6.74, "HISS": 6.72, "r²SCAN": 7.01}, "longest_move_of_an_atom_Å": {"HSE06": 0.7, "DD-r²SCAN": 0.7, "HISS": 0.7, "r²SCAN": 0.71}, "part_of_each_relaxation_energy_from_ions_beyond_the_cell_eV": 0.3, "states": [{"charge": 4, "net_spin_μB": 1, "structure_in_HSE06": "One Ga lies between the sites, with 4 O at 1.80 to 2.06 Å and 1 As at 2.54 Å. One As lies between the sites, with 2 O at 1.77 Å and 1 Ga at 2.54 Å. One Ga lies between the sites, with 4 O at 1.80 to 2.01 Å. A 4-fold site of Ga is empty, 4.25 Å from the Ga, 1.94 Å from the As and 1.10 Å from the Ga. A 6-fold site of Ga is empty, 1.14 Å from the Ga, 1.44 Å from the As and 4.33 Å from the Ga. A 4-fold site of O is empty, 2.67 Å from the Ga, 1.47 Å from the As and 2.95 Å from the Ga.", "relaxation_energy_eV": {"HSE06": 1.62, "DD-r²SCAN": 1.7, "HISS": 1.71, "r²SCAN": 1.47}, "phonon_energy_meV": {"HSE06": 27, "DD-r²SCAN": 28, "HISS": 28, "r²SCAN": 26}, "Huang_Rhys_factor": {"HSE06": 53.0, "DD-r²SCAN": 53.0, "HISS": 53.0, "r²SCAN": 48.0}}, {"charge": 3, "net_spin_μB": 0, "structure_in_HSE06": "One Ga lies between the sites, with 4 O at 1.83 to 2.04 Å and 1 As at 2.35 Å. One As lies between the sites, with 2 O at 1.79 Å and 2 Ga at 2.35 to 2.44 Å. A 6-fold site of Ga is empty, 1.19 Å from the Ga and 1.21 Å from the As. A 4-fold site of O is empty, 2.67 Å from the Ga and 1.42 Å from the As. The two empty sites are 2.01 Å apart. Those two atoms are 2.35 Å apart.", "relaxation_energy_eV": {"HSE06": 1.49, "DD-r²SCAN": 1.58, "HISS": 1.66, "r²SCAN": 1.38}, "phonon_energy_meV": {"HSE06": 23, "DD-r²SCAN": 24, "HISS": 24, "r²SCAN": 22}, "Huang_Rhys_factor": {"HSE06": 57.0, "DD-r²SCAN": 58.0, "HISS": 60.0, "r²SCAN": 53.0}}], "electron_capture": {"reaction": "As_O(+4) + e⁻ → As_O(+3)", "centre": "attractive", "energy_released_eV": {"HSE06": 2.39, "DD-r²SCAN": 3.04, "HISS": 3.06, "r²SCAN": 2.01}, "Marcus's_barrier_eV": {"HSE06": 0.11, "DD-r²SCAN": 0.3, "HISS": 0.28, "r²SCAN": 0.06}, "emitted_light_eV": {"HSE06": 0.9, "DD-r²SCAN": 1.46, "HISS": 1.39, "r²SCAN": 0.63}, "its_width_at_0_K_eV": {"HSE06": 0.42, "DD-r²SCAN": 0.43, "HISS": 0.43, "r²SCAN": 0.4}, "absorbed_light_that_frees_the_carrier_eV": {"HSE06": 4.01, "DD-r²SCAN": 4.73, "HISS": 4.77}, "doubts_on_the_cross_section": "An attractive centre often captures much faster through its hydrogen-like states.", "direct_multiphonon_cross_section_at_300_K_cm²": {"HSE06": 1.1e-17, "DD-r²SCAN": 1.2e-21, "HISS": 4.6e-21, "r²SCAN": 2.7e-16}, "its_range_among_the_hybrids_in_decades": 4.0, "in_HSE06": {"coupling_eV_per_u½Å": 0.0034, "coupling_taken_at": "As_O(+3)", "Sommerfeld_factor_at_300_K": 31.0, "coefficient_at_300_K_cm³_per_s": 2.4e-10, "cross_section_cm²": {"150 K": 9.8e-18, "450 K": 1.7e-17}, "its_activation_energy_near_300_K_eV": 0.02}}, "hole_capture": {"reaction": "As_O(+3) + h⁺ → As_O(+4)", "centre": "repulsive", "energy_released_eV": {"HSE06": 1.82, "DD-r²SCAN": 2.5, "HISS": 2.33, "r²SCAN": 1.01}, "barrier_on_the_curves_eV": {"HSE06": 0.01, "r²SCAN": 0.07}, "Marcus's_barrier_eV": {"HSE06": 0.01, "DD-r²SCAN": 0.11, "HISS": 0.06, "r²SCAN": 0.03}, "emitted_light_eV": {"HSE06": 0.2, "DD-r²SCAN": 0.81, "HISS": 0.62}, "its_width_at_0_K_eV": {"DD-r²SCAN": 0.45, "HISS": 0.46}, "absorbed_light_that_frees_the_carrier_eV": {"HSE06": 3.31, "DD-r²SCAN": 4.09, "HISS": 4.0, "r²SCAN": 2.39}, "doubts_on_the_cross_section": "A point charge overstates the repulsion of so heavy or weakly screened a carrier.", "direct_multiphonon_cross_section_at_300_K_cm²": {"HSE06": "under 1e-24", "DD-r²SCAN": "under 1e-24", "HISS": "under 1e-24", "r²SCAN": "under 1e-24"}, "in_HSE06": {"coupling_eV_per_u½Å": 0.0056, "coupling_taken_at": "As_O(+4)", "Sommerfeld_factor_at_300_K": 1.7e-12}}, "agreement_between_methods": {"the_level_lies": {"in the gap's lower half": "HSE06, DD-r²SCAN, HISS and r²SCAN"}, "the_lower_barrier_on_the_curves_is": {"the hole's": "HSE06, DD-r²SCAN, HISS and r²SCAN"}, "the_electron's_capture_is": {"inverted": "HSE06, DD-r²SCAN, HISS and r²SCAN"}, "the_hole's_capture_is": {"inverted": "HSE06, DD-r²SCAN and HISS", "not inverted": "r²SCAN"}, "range_of_λ_among_the_hybrids_as_percent_of_its_mean": 8}, "atoms_in_HSE06": {"orbital_that_takes_the_carrier": "By Löwdin's projections at x = 0.5 and one k-point, which can make like atoms differ, it has 41% on As1 (mostly p), 9% on Ga2 (mostly p), 9% on O6 (mostly p), 8% on O1 (mostly p) and 7% on O2 (mostly p), and 1% on the half of the atoms that is furthest from the defect.", "bonds_and_near_distances_that_change_most_Å_from_+4_to_+3": ["O9–Ga1 2.007 → 2.913", "As1–Ga1 2.931 → 2.440", "Ga2–As1 2.540 → 2.345", "Ga5–O9 2.033 → 1.933", "O9–Ga4 2.037 → 1.940", "Ga6–O6 2.002 → 1.910"], "columns": "atom | place at x = 0, in Å from the defect's middle | move to x = 1, in Å | moments at x = 0 and 1, in μB | Bader charges likewise", "nearest_atoms": ["As1 | 0.35 0.00 0.50 | 0.17 -0.01 -0.15 | 0.39 0.00 | 1.28 0.86", "Ga1 | -2.53 0.00 1.03 | 0.64 0.01 -0.29 | 0.02 0.00 | 1.95 1.78", "Ga2 | 2.40 0.00 -0.99 | -0.02 0.00 -0.07 | 0.14 0.00 | 1.82 1.80", "O1 | 1.15 -1.43 1.18 | -0.02 -0.05 -0.01 | 0.07 0.00 | -1.27 -1.28", "O2 | 1.14 1.44 1.18 | -0.02 0.04 -0.01 | 0.07 0.00 | -1.27 -1.28", "O3 | 3.65 0.00 0.31 | 0.00 -0.01 -0.05 | 0.02 0.00 | -1.32 -1.33", "O4 | -2.60 1.54 0.10 | -0.02 0.00 0.08 | 0.01 0.00 | -1.33 -1.32", "O5 | -2.62 -1.54 0.10 | -0.02 0.01 0.08 | 0.01 0.00 | -1.33 -1.32", "O6 | -1.19 0.01 2.29 | -0.07 0.01 0.16 | 0.10 0.00 | -1.29 -1.33", "O7 | 1.85 -1.63 -1.70 | 0.02 -0.04 -0.06 | 0.05 0.00 | -1.33 -1.34", "O8 | 1.84 1.63 -1.70 | 0.02 0.05 -0.06 | 0.05 0.00 | -1.33 -1.34", "O9 | -4.54 0.00 1.03 | -0.26 0.01 -0.03 | 0.00 0.00 | -1.34 -1.34", "O10 | 3.89 0.00 -2.41 | 0.00 0.00 -0.03 | 0.00 0.00 | -1.35 -1.35", "Ga3 | -0.08 -1.69 -2.41 | 0.02 -0.01 -0.02 | 0.00 0.00 | 2.02 2.01", "Ga4 | -4.52 1.59 -0.24 | -0.01 -0.06 0.08 | 0.00 0.00 | 2.05 2.06", "Ga5 | -4.54 -1.59 -0.24 | -0.01 0.07 0.08 | 0.00 0.00 | 2.05 2.06", "Ga6 | -1.48 1.56 3.51 | -0.05 0.00 0.02 | 0.00 0.00 | 2.06 2.06"]}, "curves_in_HSE06": {"columns": "x | Q in u½Å | the cell's energy in eV above its own minimum, of As_O(+4) | of As_O(+3). Brackets mark a point that the curve leaves out, as one charge's electrons are changing their state there or before it, and a dash one that wasn't obtained.", "points": ["-0.54 | -3.71 | 2.677 | (4.687)", "-0.43 | -3.00 | 1.462 | (3.385)", "-0.32 | -2.18 | 0.634 | 2.412", "-0.23 | -1.60 | 0.296 | 1.943", "0.00 | 0.00 | 0.000 | 1.195", "0.17 | 1.15 | 0.083 | 0.894", "0.33 | 2.30 | 0.261 | 0.659", "0.50 | 3.46 | 0.474 | 0.440", "0.67 | 4.61 | 0.706 | 0.234", "0.83 | 5.76 | 0.975 | 0.069", "1.00 | 6.91 | 1.323 | 0.000", "1.25 | 8.62 | 2.098 | 0.215", "1.40 | 9.70 | 2.805 | 0.629", "1.58 | 10.91 | (3.847) | 1.424", "1.75 | 12.12 | (5.138) | 2.621"]}, "host_crystal": {"primitive_cell_Å": ["0.0000 3.0398 0.0000", "-1.3888 0.0000 5.6410", "6.1283 -1.5199 0.0022"], "supercell_matrix": [[-2, -2, -1], [-4, 1, 0], [1, -1, -2]], "nearest_image_Å": 12.6, "means_over_directions_in_r²SCAN": {"optical_permittivity": 3.78, "static_permittivity": 11.0, "mean_longitudinal_optical_phonon_meV": 80}, "masses_of_one_band_and_valley_in_HSE06": {"electron": {"density_of_states": 0.27, "harmonic_mean": 0.27}, "hole": {"density_of_states": 3.7, "harmonic_mean": 3.6}}}, "notes_on_the_results": {"notes_with_values_in_HSE06_unless_they_name_another_method": ["In As_O(+4), As has left its site.", "As_O(+4) is never the lowest charge (a negative U), by at least 0.31 eV: +5 and +3 are equal at 2.12 eV from the valence band's edge.", "In As_O(+3), As has left its site.", "In HSE06, DD-r²SCAN, HISS and r²SCAN the charge correction of As_O(+4) is large or fits poorly, so the level is less sure.", "In HSE06, DD-r²SCAN, HISS and r²SCAN an atom moves by over 0.6 Å, so one straight vibration describes the change only roughly."]}, "run_times": ["HSE06 relaxation and search for lower electronic states in our DFT code, 3 runs (170 atoms): 19 to 24 s each on one H200.", "HSE06 in our DFT code: both charges' relaxations, the points of both curves, and the searches for lower electronic states (170 atoms): 193 s on one H200.", "HSE06 relaxation of the perfect supercell, and band edges in the primitive cell, in our DFT code (170 atoms): 19 s on one H200.", "HSE06 electron–phonon couplings with the band edges in our DFT code (170 atoms): 151 s on one H200.", "DD-r²SCAN in our DFT code: both charges' relaxations, the points of both curves, and the searches for lower electronic states (170 atoms): 239 s on one H200.", "DD-r²SCAN relaxation of the perfect supercell, and band edges in the primitive cell, in our DFT code (170 atoms): 17 s on one H200.", "HISS in our DFT code: both charges' relaxations, the points of both curves, and the searches for lower electronic states (170 atoms): 244 s on one H200.", "HISS relaxation of the perfect supercell, and band edges in the primitive cell, in our DFT code (170 atoms): 51 s on one H200.", "r²SCAN in our DFT code: both charges' relaxations, the points of both curves, and the searches for lower electronic states (170 atoms): 619 s on 32 vCPUs (AMD EPYC).", "r²SCAN relaxation of the perfect supercell, and band edges in the primitive cell, in our DFT code (170 atoms): 20 s on 32 vCPUs (AMD EPYC)."]}